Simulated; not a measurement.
{"material": "amorphous ZrO₂", "defect": "Al in place of Zr", "method": "These results are calculated by density functional theory, in the hybrid HSE06 unless a key names another functional. The film is modelled by 6 periodic cells, with no surface, which were chosen from 12 for a low energy and a wide gap. First the learned potential PET-MAD-S 1.6 quenched them from the melt at about 70 K/ps, with springs to keep hot anions from pairing. r²SCAN then aged each by keeping whichever of over 100 local disturbances lowered it, and r²SCAN+rVV10 relaxed it to zero stress. Plain r²SCAN then relaxed its atoms once more. Each site is a random Zr atom of a cell. The film only relaxes about the defect, and isn't melted or annealed with it, so an impurity that was there during growth may be bonded otherwise. Our plane-wave PAW DFT code relaxed each charge at fixed volume and spin, first in r²SCAN (500 eV) from distorted starts and from the neighbouring charges' structures, and then in HSE06 (450 eV) from the best of those, at Γ. Spin–orbit coupling and zero-point motion are left out. Charged cells have Kumagai and Oba's correction, and vertical levels that of Gake et al., both in our own code, with the film's dielectric constants from perturbation theory in r²SCAN, at Γ in one to three of its cells.", "known_error": "In our tests, mostly on vacancies, H and main-group guests in oxides and nitrides, a site's thermodynamic level in HSE06 moved by 0.05 eV in VASP at the same structures (root mean square), by 0.2 in a cell four times as large, and by 0.2 with 60% more starts, which moved a mean of six sites by 0.1. Most hardly moved, and a few by 1 eV or more. Those starts moved HSE06's vertical levels by 0.4 eV, and formation energies in both HSE06 and r²SCAN by 0.2, apart from two sites in Si₃N₄. Where we compared them, HSE06's gaps of such cells lay from about 1.5 eV under measured ones (SiO₂ and AlN) to about 1 over (Nb₂O₅), so whether a level near an edge is in a real film's gap isn't settled.", "check_against_measurements": "In HSE06, eleven vertical levels in amorphous oxides were 0.9 eV from measured absorption, photoemission and detrapping energies (root mean square), which misses our bar of 0.6, though an absorption also has the attraction that these leave out. The error in a change was 1.2 eV, against 2.1 for predicting none. HSE06's thermodynamic levels in two silicate glasses failed against redox potentials in melts: under 80% of pairs were in order, and changes were worse than predicting none. A melt compensates each charge and these cells don't, and the errors follow the defect's charge, by about 1 eV for each unit.", "definitions": "A level is the Fermi level at which two relaxed charges are equal in energy, whatever barrier lies between them. A vertical level keeps the atoms of its first charge, and has no attraction between electron and hole. Each method's edges are its own highest filled and lowest empty levels of the same cell with nothing added. They can be tail states, and they and the film's own traps can lie on the miscoordinated atoms that a fast quench leaves. U is the level at which a charge gains an electron less that at which it loses one. It is given only at sites where every carrier is on or beside the defect, and the spin on the Al changes in both steps with no bond between anions made or broken, so its mean needn't be the difference of the mean levels. A carrier counts as spread if under about half of it lies in a sphere of 15 atoms' volume. So small a cell can't hold a shallow, hydrogen-like state. A state with no unpaired electron is spin-restricted. Each method has its own state of each charge, which is the lowest that it found, except that one with a spread carrier has to be 0.7 eV lower to count, and one with a carrier trapped elsewhere 0.5 eV. Charges that weren't tried can be lower, as the film itself can trap further carriers. A bond is any contact within 0.45 Å of the covalent radii's sum that no third atom bridges at over 80°. Formation energies have the Fermi level at the method's own valence edge, and exchange atoms with fcc Al and ω-Zr. They leave out what the glass itself gained, where undoing the defect shows a gain. If the Al held all the change, its formal valence would be the charge plus 4. An atom's spin or share is that in its Voronoi cell.", "charges_tried": ["0", "−1"], "site": "4 of 6", "place_angstrom": [8.26, 3.01, 4.91], "bonds_of_the_Zr_that_was_there_in_r2scan": "O at 2.03, O at 2.03, O at 2.08, O at 2.13, O at 2.17, O at 2.27, O at 2.37 Å", "the_host_cells_atoms_by_number_of_bonds_in_r2scan": {"O": {"2": 1, "3": 39, "4": 31, "5": 1}, "Zr": {"5": 1, "6": 10, "7": 18, "8": 6, "9": 1}}, "structure_before_relaxing_made_from_the_r2scan_host": {"lattice_angstrom": [[11.041, -0.107, 0.122], [-0.105, 10.782, 0.028], [0.122, 0.026, 10.953]], "positions_angstrom": {"O1": [5.51, 8.08, 8.32], "O2": [8.86, 9.59, 6.84], "O3": [7.61, 2.28, 3.08], "O4": [1.16, 2.98, 8.62], "O5": [11.15, 0.5, 3.02], "O6": [10.38, 8.75, 3.16], "O7": [1.52, 3.02, 2.98], "O8": [6.47, 6.99, 5.69], "O9": [3.62, 4.67, 4.07], "O10": [1.68, 5.75, 6.64], "O11": [10.13, 2.62, 3.97], "O12": [0.01, 10.02, 5.31], "O13": [8.97, 2.96, 6.81], "O14": [3.44, 6.19, 1.74], "O15": [5.95, 10.81, 1.0], "O16": [10.96, 1.45, 0.61], "O17": [1.36, 7.7, 2.43], "O18": [6.65, 10.37, 7.87], "O19": [3.98, 9.47, 10.57], "O20": [6.3, 4.5, 7.44], "O21": [0.98, 7.93, 10.6], "O22": [0.72, 5.46, 1.34], "O23": [4.55, 5.43, 10.55], "O24": [4.47, 9.23, 6.11], "O25": [5.47, 8.26, 1.84], "O26": [9.02, 11.32, 9.09], "O27": [6.74, 1.75, 6.03], "O28": [7.2, 5.17, 1.77], "O29": [3.93, 6.95, 5.13], "O30": [5.68, 6.32, 3.46], "O31": [2.52, 0.99, 10.52], "O32": [7.64, -1.32, 10.39], "O33": [5.76, 2.84, 0.75], "O34": [9.82, 8.29, 8.94], "O35": [1.56, 7.88, 5.03], "O36": [2.75, 9.08, 8.3], "O37": [1.91, 10.08, 1.52], "O38": [4.08, 3.5, 6.29], "O39": [7.22, 4.72, 9.86], "O40": [0.88, 5.55, 4.19], "O41": [8.94, 8.22, 0.98], "O42": [7.56, 8.13, 3.37], "O43": [6.88, 9.59, 5.28], "O44": [6.84, 4.45, 4.73], "O45": [9.06, 0.79, 5.12], "O46": [0.67, 7.89, 7.31], "O47": [8.34, 10.53, 2.71], "O48": [5.5, -0.41, 3.36], "O49": [9.83, 6.15, 10.54], "O50": [5.21, 0.97, 9.47], "O51": [3.99, 3.34, 8.91], "O52": [4.86, 1.91, 4.15], "O53": [9.47, 3.35, 9.7], "O54": [9.57, 6.08, 2.7], "O55": [1.84, 5.56, 9.3], "O56": [7.26, 2.23, 8.6], "O57": [9.19, 7.46, 5.36], "O58": [6.47, 7.07, 10.67], "O59": [8.13, 1.59, 0.54], "O60": [2.18, 0.72, 4.27], "O61": [10.13, 5.5, 7.65], "O62": [3.83, 1.21, 1.72], "O63": [4.37, 0.84, 7.04], "O64": [9.39, 4.86, 4.84], "O65": [3.43, 8.74, 3.34], "O66": [2.5, 3.34, 0.59], "O67": [1.54, 2.87, 5.88], "O68": [10.7, 0.94, 7.19], "O69": [9.55, 3.51, 1.63], "O70": [7.68, 6.7, 8.24], "O71": [0.52, 10.59, 9.18], "O72": [4.08, 5.98, 7.49], "Zr73": [10.72, 9.62, 7.65], "Zr74": [2.8, 7.58, 6.77], "Zr75": [7.3, 9.25, 1.59], "Zr76": [3.0, 2.78, 4.47], "Zr77": [8.45, 4.33, 8.25], "Zr78": [0.15, 6.69, 9.0], "Zr79": [5.44, 2.51, 7.7], "Zr80": [7.26, 0.61, 10.04], "Zr81": [8.38, 7.53, 10.12], "Zr82": [1.66, 1.44, 1.62], "Zr83": [7.89, 3.7, 0.48], "Zr84": [10.78, 4.38, 3.03], "Zr85": [10.85, 1.71, 9.5], "Zr86": [5.32, 11.05, 5.41], "Zr87": [4.04, 9.83, 1.67], "Zr88": [5.87, 1.57, 2.38], "Zr89": [5.1, 5.24, 5.52], "Zr90": [5.41, 8.26, 4.19], "Zr91": [10.85, 6.29, 5.84], "Zr92": [1.23, 9.45, 3.61], "Zr93": [1.96, 9.71, 10.28], "Zr94": [7.88, 6.15, 3.91], "Zr95": [2.4, 4.1, 7.58], "Zr96": [9.0, 9.47, 4.52], "Zr97": [2.4, 5.25, 0.23], "Zr98": [5.48, 6.19, 1.32], "Zr99": [2.59, 6.54, 3.58], "Zr100": [0.26, 1.38, 5.06], "Zr101": [9.49, 1.45, 2.2], "Zr102": [7.15, 8.35, 7.05], "Zr103": [4.1, 2.28, 10.67], "Zr104": [10.69, 7.28, 1.55], "Zr105": [8.44, 0.9, 7.16], "Zr106": [4.62, 9.93, 8.41], "Zr107": [5.67, 6.0, 8.92], "Al108": [8.26, 3.01, 4.91]}}, "gap_in_hse06_ev": 4.98, "gap_in_r2scan_ev": 3.82, "levels": [{"charges": "0/−1", "above_valence_edge_in_hse06_ev": 0.96, "below_conduction_edge_in_hse06_ev": 4.02, "above_valence_edge_in_r2scan_ev": 0.3, "notes_on_hse06": ["Here a carrier lies mainly on the film's atoms beyond the defect's first neighbours at charge 0, in a trap that the film has anyway or that the defect made."]}], "states_in_hse06": [{"charge": "0", "unpaired_electrons": 1, "carriers": "some trapped elsewhere in the film", "lowest_of_the_charges_tried_at_fermi_levels": "below 0.96 eV", "formation_energy_in_r2scan_ev": 4.02, "bonds_of_the_added_Al": "O at 1.81, O at 1.85, O at 1.92, O at 1.93, O at 1.94 Å", "atoms_with_most_spin": [{"atom": "O6", "spin": 0.55, "from_the_added_atom_angstrom": 6.0, "bonds": "Zr at 2.13, Zr at 2.24, Zr at 2.25 Å"}, {"atom": "O17", "spin": 0.41, "from_the_added_atom_angstrom": 6.2, "bonds": "Zr at 2.06, Zr at 2.14, Zr at 2.15 Å"}], "other_minima": [{"uncorrected_energy_over_this_in_hse06_ev": 0.16, "unpaired_electrons": 1}, {"uncorrected_energy_over_this_in_hse06_ev": 0.57, "unpaired_electrons": 1, "carriers": "on or beside the defect"}, {"uncorrected_energy_over_this_in_hse06_ev": 0.78, "unpaired_electrons": 1, "carriers": "on or beside the defect"}], "unpaired_electrons_tried_in_either_method": [1], "starts": {"HSE06": 4, "r²SCAN": 9}, "largest_force_ev_per_angstrom": 0.034, "relaxed_positions_of_atoms_that_moved_over_0.15_angstrom": {"O3": [7.63, 2.3, 3.3], "O6": [10.49, 8.77, 3.03], "O13": [8.77, 2.96, 6.52], "O17": [1.19, 7.72, 2.55], "O27": [6.6, 1.6, 6.1], "O45": [9.12, 0.63, 5.08], "O57": [9.32, 7.44, 5.22], "O70": [7.6, 6.84, 8.22], "Zr77": [8.41, 4.2, 8.13], "Zr102": [6.97, 8.43, 7.06], "Zr104": [10.65, 7.21, 1.42], "Al108": [8.38, 3.26, 4.78]}}, {"charge": "−1", "unpaired_electrons": 0, "lowest_of_the_charges_tried_at_fermi_levels": "above 0.96 eV", "formation_energy_in_r2scan_ev": 4.32, "correction_included_in_hse06_ev": 0.25, "bonds_of_the_added_Al": "O at 1.81, O at 1.84, O at 1.91, O at 1.92, O at 1.94 Å", "unpaired_electrons_tried_in_either_method": [0], "starts": {"HSE06": 1, "r²SCAN": 7}, "largest_force_ev_per_angstrom": 0.038, "relaxed_positions_of_atoms_that_moved_over_0.15_angstrom": {"O3": [7.62, 2.34, 3.3], "O13": [8.75, 2.97, 6.53], "O27": [6.58, 1.58, 6.11], "O44": [6.99, 4.47, 4.78], "O45": [9.12, 0.65, 5.07], "Zr77": [8.41, 4.24, 8.12], "Al108": [8.39, 3.28, 4.78]}}]}